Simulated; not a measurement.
{"formula": "C14H10BrN3", "space_group": "Cc", "property": "Bader charges", "method": {"name": "r²SCAN+rVV10, with Bader's analysis of the density", "program": "our DFT code", "known_error": "In our tests on over 100 crystals, our DFT code's and VASP's mean charges of an element differed by 0.01 e in the median, and by about 0.3 e at most, in perchlorates, where our DFT code's match a calculation with all the electrons."}, "notes": ["Sites are numbered by element in the order of the structure's list, and are given only where an element's atoms differ by 0.05 e or more.", "A Bader charge is not an oxidation state: in a salt it's usually smaller, and in an alloy it also counts how the atoms share the space.", "Our own script averages the atoms' charges, and gives any maximum of the density on a bond between two like atoms of a non-metal or metalloid to those atoms.", "The remaining notes are on the crystal's structure and ground state.", "In a crystal of molecules, the gap in r²SCAN+rVV10 was typically 35 to 45% narrower than by G₀W₀ in our tests."], "structure": {"cell": {"a": 4.089, "b": 20.8, "c": 14.17, "beta": 94.65}, "sites": [["C", "4a", 0, 0.0133, 0], ["C", "4a", 0.0024, 0.1431, 0.771], ["C", "4a", 0.0261, 0.2433, 0.4145], ["C", "4a", 0.1621, 0.0863, 0.1597], ["C", "4a", 0.1839, 0.2726, 0.765], ["C", "4a", 0.2019, 0.0144, 0.5737], ["C", "4a", 0.214, 0.1685, 0.8416], ["C", "4a", 0.2755, 0.0239, 0.1544], ["C", "4a", 0.3083, 0.2333, 0.8401], ["C", "4a", 0.3319, 0.079, 0.5681], ["C", "4a", 0.3757, 0.3175, 0.1963], ["C", "4a", 0.3843, 0.4243, 0.5045], ["C", "4a", 0.4676, 0.3872, 0.5843], ["C", "4a", 0.4715, 0.2526, 0.1938], ["H", "4a", 0.0524, 0.3113, 0.0752], ["H", "4a", 0.2259, 0.1143, 0.2231], ["H", "4a", 0.2544, 0.3228, 0.7633], ["H", "4a", 0.2329, 0.4048, 0.4452], ["H", "4a", 0.2438, 0.1095, 0.509], ["H", "4a", 0.3055, 0.1383, 0.9001], ["H", "4a", 0.3756, 0.2223, 0.1357], ["H", "4a", 0.3773, 0.3382, 0.5869], ["H", "4a", 0.4269, 0.0028, 0.2126], ["H", "4a", 0.4307, 0.4069, 0.2723], ["N", "4a", 0.0476, 0.4014, 0.133], ["N", "4a", 0.1583, 0.3411, 0.1264], ["N", "4a", 0.207, 0.2269, 0.4773], ["Br", "4a", 0.3731, 0.4659, 0.8875]], "relaxed_in": "r²SCAN+rVV10", "starting_structure": "a measured one from the Crystallography Open Database"}, "values": {"mean_charges_e": {"C": 0.14, "H": 0.11, "N": -0.99, "Br": -0.11}, "charges_of_unlike_sites_e": {"C1": -0.12, "C2": 0.01, "C3": 0.91, "C4": -0.03, "C5": -0.01, "C6": 0.04, "C7": -0.01, "C8": -0.01, "C9": 0.11, "C10": 0.65, "C11": 0.46, "C12": 0.01, "C13": -0.04, "C14": -0.01, "H1": 0.48, "H2": 0.04, "H3": 0.06, "H4": 0.06, "H5": 0.09, "H6": 0.06, "H7": 0.06, "H8": 0.06, "H9": 0.09, "H10": 0.1, "N1": -0.76, "N2": -0.85, "N3": -1.34}, "mean_basin_volumes_Å3": {"C": 10.4, "H": 6.3, "N": 16.1, "Br": 37.7}}, "ground_state": {"method": "r²SCAN+rVV10", "program": "our DFT code", "energy_above_hull_meV_per_atom": 311, "magnetic_order": "none"}, "run_times": {"this_property": ["Our DFT code, r²SCAN+rVV10 single point with Bader charges (56 atoms, 81 k-points): 80 s on 16 vCPUs (Intel Xeon)."]}}